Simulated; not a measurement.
{"formula": "Ca2Cu", "space_group": "C2/m", "property": "plasma frequency and Fermi velocity", "method": {"name": "r²SCAN", "program": "The DFT code and BoltzTraP2 26.3.1", "known_error": "In our tests on 28 metals, its plasma frequencies missed the measured ones by 13% in the median and were mostly too high, most of all in the magnets Fe and FeSn, at 1.7 and 2.6 times the measured."}, "notes": ["BoltzTraP2 interpolated the bands from 850 irreducible k-points. The sums over the Fermi surface are at 300 K, without spin–orbit coupling. The plasma frequency is Drude's, unscreened. All electrons are taken to have one mean free path λ, which isn't calculated. Correlations that make electrons heavier are left out."], "caution": "The crystal's structure or ground state is in some doubt; see the notes after the results.", "values": {"plasma_frequency_eV": 3.7, "rms_fermi_velocity_1e5_m_per_s": 4.58, "resistivity_times_mean_free_path_1e-16_ohm_m2": 18.7, "lowest_plasma_frequency_eV": 3.11, "highest_plasma_frequency_eV": 4.53, "resistivity_times_mean_free_path_along_best_axis_1e-16_ohm_m2": 13.5, "resistivity_times_mean_free_path_along_worst_axis_1e-16_ohm_m2": 25.0}, "structure": {"cell": {"a": 13.104, "b": 3.978, "c": 8.72, "beta": 127.81}, "sites": [["Ca", "4i", 0.0789, 0, 0.3757], ["Ca", "4i", 0.3207, 0, 0.9109], ["Cu", "4i", 0.3945, 0, 0.3379]], "relaxed_in": "r²SCAN", "starting_structure": "a calculated one from the Alexandria database"}, "ground_state": {"method": "r²SCAN", "program": "dft", "energy_above_hull_meV_per_atom": 29, "magnetic_order": "none"}, "notes_on_the_results": {"notes": ["The plasma frequency is 4.53 eV at 5° from the normal to the bc plane, 3.28 along b and 3.11 at 5° from c, with a root mean square of 3.70. On their own k-mesh, these sums have 0.75 states per eV and atom at the Fermi level.", "The resistivity times λ is 13.5 × 10⁻¹⁶ Ω m² at 6° from the normal to the bc plane, 21.6 along b and 25.0 at 6° from c, with a harmonic mean of 18.7.", "The remaining notes are on the crystal's structure and ground state.", "The crystal lies 29 meV per atom above another structure of this formula, one from the Materials Project in space group Pnma."]}, "run_times": {"this_property": ["r²SCAN single point with band energies (6 atoms, 240 k-points, bands at 119 k-points): 18 s on 4 vCPUs (Intel Xeon).", "r²SCAN single point with band energies, 4 runs (6 atoms, 240 k-points): from 13 s (bands at 319 k-points) to 21 s (bands at 320 k-points) on 16 vCPUs (Intel Xeon), summing to 67 s.", "BoltzTraP2, band interpolation and Boltzmann transport, 3 runs (6 atoms, 5 bands): from 4 s (119 irreducible k-points) to 7 s (850 irreducible k-points) on 4 vCPUs (AMD EPYC), summing to 16 s.", "Together these used 20 vCPU-minutes."]}}